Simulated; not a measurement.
{"material": "amorphous Si₀.₆Zn₀.₄O₁.₆ on monolayer WSe₂", "family": "amorphous insulators on monolayer channels", "design": {"channel": "WSe2", "host": "Si", "guest": "Zn", "share": 0.4, "nitrogen": 0}, "what": "one cell of amorphous Si₀.₆Zn₀.₄O₁.₆", "formula": "Zn19O75Si28", "method": "Quenched from the melt with the learned potential PET-MAD, which also gave the vibrations, and relaxed with its cell in r²SCAN (our DFT code). The gap with vibrations is from one snapshot, so its difference from the gap at rest is noisy. A gap is at Γ. It passes over one filled level for every 20 anions, and up to as many empty ones that are spread over fewer than ten atoms. The optical permittivity is from r²SCAN in VASP.", "check_against_measurements": {"summary": "This method failed its check, against 20 barriers for holes by photoemission on MoS₂ and WS₂ of one or more layers. A change of insulator was 1.31 eV off (root mean square), where 0.5 was allowed and predicting no change gives 1.28. The values were 1.0 eV off, and the worst, one each of TiO₂ and ZnO, 2.5 eV. Three changes of channel on silica were 0.95 eV off, against 0.57. Six conduction edges by internal photoemission were from 0.4 eV too low to 1.4 eV too high. These figures are from before hydrogen was tethered to the anions in the melt. The channel's gap, which the barrier for electrons subtracts, is unchecked, as are the density, the permittivity and the bonds.", "properties": {}}, "caveats": ["By our own rule, a cell is partly crystallised if its cations' strongest Bragg peak is over half a perfect crystal's. Glassy ones have 0.15 to 0.4 of it, and some lie between.", "The hybrid's gaps of these glasses can miss those of real films by about 2 eV either way. Silica's is 9.9 eV against a measured 8.9 (Afanas'ev and Stesmans, 2000)."], "quench_ps": 13.8, "partly_crystallised": false, "density_g_cm3": 3.066, "optical_permittivity_zz": 2.448, "gap_ev": {"r2scan": 3.587, "hse06": 4.868, "dielectric_dependent_pbe0": 7.262, "dielectric_dependent_pbe0_with_vibrations": 7.04}, "cations": {"Si": {"anions_around": 4.0, "median_bond_angstrom": 1.622}, "Zn": {"anions_around": 3.737, "median_bond_angstrom": 1.968}}, "largest_force_left_ev_angstrom": 0.06, "structure_from_learned_potential": {"lattice_angstrom": [[12.079, 0.0, 0.0], [0.0, 12.079, 0.0], [0.0, 0.0, 12.079]], "sites_fractional": [["O", 0.9716, 0.5727, 0.0656], ["O", 0.7377, 0.0806, 0.2089], ["O", 0.4038, 0.2881, 0.1837], ["O", 0.3926, 0.9181, 0.3539], ["Si", 0.7181, 0.0908, 0.5514], ["O", 0.6632, 0.757, 0.6719], ["Si", 0.5013, 0.1332, 0.6096], ["O", 0.9581, 0.3647, 0.0401], ["Si", 0.2899, 0.9661, 0.2799], ["O", 0.3802, 0.5857, 0.4286], ["O", 0.5372, 0.2399, 0.5383], ["O", 0.3825, 0.6857, 0.0271], ["Zn", 0.3208, 0.7921, 0.7141], ["O", 0.0268, 0.7317, 0.9279], ["Si", 0.778, 0.9869, 0.9267], ["O", 0.3156, 0.0884, 0.8488], ["Si", 0.7235, 0.4579, 0.8366], ["Si", 0.6637, 0.6296, 0.6427], ["Si", 0.9369, 0.0287, 0.5243], ["Si", 0.0716, 0.9249, 0.3612], ["Zn", 0.5451, 0.9804, 0.9792], ["O", 0.0955, 0.2396, 0.1889], ["Zn", 0.3439, 0.9393, 0.5125], ["Si", 0.278, 0.5714, 0.3428], ["O", 0.0821, 0.741, 0.1312], ["Si", 0.3889, 0.1859, 0.2722], ["Zn", 0.7186, 0.8939, 0.6878], ["O", 0.7721, 0.3603, 0.7602], ["Si", 0.8359, 0.507, 0.4917], ["O", 0.9079, 0.9681, 0.961], ["O", 0.6906, 0.2725, 0.0944], ["Si", 0.4215, 0.171, 0.85], ["O", 0.3947, 0.3013, 0.8602], ["O", 0.3208, 0.0794, 0.2145], ["O", 0.6994, 0.1265, 0.4257], ["O", 0.808, 0.988, 0.5583], ["Zn", 0.4897, 0.6224, 0.8947], ["Si", 0.0872, 0.4793, 0.4852], ["O", 0.383, 0.086, 0.5718], ["O", 0.1623, 0.5581, 0.4053], ["O", 0.4604, 0.7775, 0.4872], ["O", 0.6808, 0.5591, 0.76], ["Zn", 0.4073, 0.3301, 0.4977], ["Si", 0.0237, 0.0123, 0.9095], ["O", 0.7489, 0.1067, 0.9847], ["O", 0.6302, 0.4076, 0.9197], ["O", 0.5043, 0.4861, 0.1645], ["O", 0.2602, 0.6707, 0.2535], ["O", 0.2405, 0.446, 0.7975], ["O", 0.0103, 0.9828, 0.2604], ["O", 0.6054, 0.6374, 0.0169], ["Si", 0.4322, 0.4068, 0.2454], ["Zn", 0.6317, 0.4789, 0.0674], ["O", 0.7868, 0.4716, 0.1412], ["O", 0.1737, 0.7234, 0.7654], ["O", 0.7433, 0.3054, 0.3059], ["O", 0.9954, 0.0593, 0.64], ["O", 0.8197, 0.3845, 0.5467], ["O", 0.2308, 0.8299, 0.9446], ["Zn", 0.6037, 0.2577, 0.9654], ["Zn", 0.0587, 0.0787, 0.1544], ["Si", 0.8847, 0.4779, 0.0388], ["Zn", 0.6045, 0.2633, 0.3844], ["O", 0.7633, 0.1904, 0.6277], ["Zn", 0.4825, 0.6504, 0.1441], ["O", 0.1044, 0.7964, 0.3384], ["Si", 0.0278, 0.1648, 0.7139], ["O", 0.4916, 0.3818, 0.3639], ["O", 0.2641, 0.9163, 0.6423], ["O", 0.5488, 0.596, 0.5777], ["O", 0.965, 0.5355, 0.4854], ["O", 0.6099, 0.8954, 0.3748], ["O", 0.422, 0.7739, 0.8395], ["O", 0.6837, 0.9033, 0.9837], ["Zn", 0.2648, 0.0013, 0.9759], ["O", 0.4528, 0.5069, 0.801], ["Si", 0.5014, 0.8239, 0.3638], ["Si", 0.9794, 0.7065, 0.0515], ["Si", 0.9789, 0.2951, 0.153], ["Zn", 0.1656, 0.2809, 0.3329], ["O", 0.5088, 0.1437, 0.308], ["O", 0.8987, 0.1855, 0.1358], ["O", 0.7925, 0.5073, 0.3629], ["Si", 0.763, 0.1628, 0.1077], ["Zn", 0.8291, 0.1595, 0.3308], ["O", 0.3118, 0.2323, 0.3736], ["Si", 0.17, 0.7652, 0.2261], ["O", 0.9336, 0.1303, 0.4408], ["O", 0.5047, 0.1355, 0.9528], ["Si", 0.4336, 0.6512, 0.5344], ["O", 0.0031, 0.9235, 0.4752], ["O", 0.7665, 0.5953, 0.5621], ["O", 0.861, 0.7583, 0.073], ["Si", 0.8281, 0.3038, 0.6528], ["Zn", 0.1893, 0.3477, 0.6669], ["O", 0.6033, 0.0401, 0.6006], ["Si", 0.3638, 0.7967, 0.9585], ["O", 0.8208, 0.5001, 0.9236], ["O", 0.3408, 0.6583, 0.6284], ["Zn", 0.6227, 0.0309, 0.3081], ["O", 0.079, 0.9184, 0.8304], ["O", 0.2428, 0.8769, 0.1915], ["O", 0.3582, 0.362, 0.6463], ["O", 0.1573, 0.1935, 0.6906], ["Zn", 0.2603, 0.0659, 0.6902], ["O", 0.0081, 0.1265, 0.8416], ["O", 0.761, 0.99, 0.7972], ["O", 0.3103, 0.4627, 0.27], ["Si", 0.1242, 0.7947, 0.8635], ["O", 0.4989, 0.737, 0.2679], ["O", 0.1115, 0.0362, 0.0111], ["Si", 0.8086, 0.4145, 0.269], ["Si", 0.3689, 0.4093, 0.7771], ["O", 0.1961, 0.9873, 0.3762], ["O", 0.4973, 0.1563, 0.7414], ["O", 0.9374, 0.3739, 0.2539], ["Zn", 0.2146, 0.5799, 0.7095], ["O", 0.0951, 0.3532, 0.4464], ["O", 0.4048, 0.9172, 0.0101], ["O", 0.9553, 0.2743, 0.6858], ["O", 0.1312, 0.4847, 0.6112], ["Zn", 0.7171, 0.745, 0.0254]]}, "structure_after_r2scan": {"lattice_angstrom": [[12.03, 0.003, -0.097], [0.003, 12.185, 0.157], [-0.097, 0.157, 11.93]], "sites_fractional": [["O", 0.9745, 0.5715, 0.0676], ["O", 0.7358, 0.0775, 0.2061], ["O", 0.4002, 0.2927, 0.1808], ["O", 0.3916, 0.922, 0.3523], ["Si", 0.7196, 0.0905, 0.5546], ["O", 0.6694, 0.7563, 0.662], ["Si", 0.5036, 0.1321, 0.6135], ["O", 0.9622, 0.3649, 0.041], ["Si", 0.2876, 0.9701, 0.2767], ["O", 0.3771, 0.5819, 0.432], ["O", 0.5384, 0.2395, 0.5411], ["O", 0.3812, 0.6836, 0.0267], ["Zn", 0.3178, 0.7941, 0.7102], ["O", 0.0264, 0.7322, 0.9287], ["Si", 0.7811, 0.9849, 0.928], ["O", 0.3155, 0.0883, 0.8513], ["Si", 0.7262, 0.4572, 0.8341], ["Si", 0.6667, 0.6298, 0.6363], ["Si", 0.9403, 0.0303, 0.5242], ["Si", 0.0716, 0.925, 0.3636], ["Zn", 0.5474, 0.9825, 0.9855], ["O", 0.0947, 0.2351, 0.1948], ["Zn", 0.3398, 0.9472, 0.5092], ["Si", 0.2773, 0.5707, 0.3405], ["O", 0.0787, 0.7423, 0.1364], ["Si", 0.3851, 0.1883, 0.269], ["Zn", 0.7279, 0.888, 0.6876], ["O", 0.7716, 0.3573, 0.7616], ["Si", 0.833, 0.5051, 0.4859], ["O", 0.9111, 0.9673, 0.968], ["O", 0.6929, 0.2695, 0.0893], ["Si", 0.4218, 0.1696, 0.8535], ["O", 0.4, 0.3002, 0.8614], ["O", 0.3174, 0.0834, 0.2091], ["O", 0.6979, 0.1254, 0.4263], ["O", 0.8117, 0.9901, 0.5602], ["Zn", 0.4843, 0.6235, 0.8941], ["Si", 0.087, 0.4777, 0.4851], ["O", 0.3843, 0.0865, 0.5748], ["O", 0.1597, 0.5518, 0.3979], ["O", 0.4551, 0.7755, 0.4855], ["O", 0.6859, 0.5583, 0.7541], ["Zn", 0.4081, 0.331, 0.4992], ["Si", 0.0253, 0.0109, 0.912], ["O", 0.7509, 0.1047, 0.9792], ["O", 0.6318, 0.4109, 0.9185], ["O", 0.5071, 0.4871, 0.1633], ["O", 0.2614, 0.6758, 0.2556], ["O", 0.242, 0.4448, 0.8002], ["O", 0.0066, 0.9785, 0.2594], ["O", 0.6043, 0.6394, 0.0154], ["Si", 0.4308, 0.4087, 0.2425], ["Zn", 0.632, 0.4828, 0.064], ["O", 0.7888, 0.4684, 0.1364], ["O", 0.1716, 0.7248, 0.7659], ["O", 0.7396, 0.3031, 0.3036], ["O", 0.0001, 0.0636, 0.6396], ["O", 0.8156, 0.3846, 0.5456], ["O", 0.2314, 0.8305, 0.9447], ["Zn", 0.5962, 0.2641, 0.9647], ["Zn", 0.055, 0.0776, 0.1542], ["Si", 0.8889, 0.4773, 0.0372], ["Zn", 0.6025, 0.2623, 0.3842], ["O", 0.7649, 0.1898, 0.6291], ["Zn", 0.485, 0.6508, 0.1461], ["O", 0.1095, 0.7987, 0.3451], ["Si", 0.0298, 0.167, 0.7148], ["O", 0.4896, 0.381, 0.3637], ["O", 0.2601, 0.92, 0.6392], ["O", 0.5482, 0.5966, 0.5768], ["O", 0.963, 0.5297, 0.477], ["O", 0.6076, 0.8962, 0.3768], ["O", 0.422, 0.7768, 0.8384], ["O", 0.6851, 0.9041, 0.986], ["Zn", 0.2678, 0.0003, 0.9824], ["O", 0.4537, 0.5072, 0.8026], ["Si", 0.4987, 0.8256, 0.3633], ["Si", 0.9789, 0.7048, 0.0532], ["Si", 0.9788, 0.292, 0.1552], ["Zn", 0.1589, 0.2724, 0.3427], ["O", 0.5064, 0.1453, 0.305], ["O", 0.8989, 0.1836, 0.1347], ["O", 0.788, 0.5041, 0.3559], ["Si", 0.763, 0.1595, 0.1027], ["Zn", 0.8256, 0.1575, 0.3279], ["O", 0.3101, 0.23, 0.3725], ["Si", 0.1694, 0.7691, 0.2293], ["O", 0.9367, 0.1301, 0.4355], ["O", 0.504, 0.1353, 0.9607], ["Si", 0.4305, 0.6505, 0.5354], ["O", 0.0062, 0.9249, 0.4799], ["O", 0.7662, 0.5953, 0.5529], ["O", 0.8598, 0.7538, 0.0732], ["Si", 0.8271, 0.3034, 0.6539], ["Zn", 0.1875, 0.3507, 0.6672], ["O", 0.6055, 0.0401, 0.6057], ["Si", 0.3648, 0.7971, 0.9586], ["O", 0.8262, 0.4998, 0.9187], ["O", 0.3394, 0.6592, 0.6311], ["Zn", 0.6194, 0.032, 0.3083], ["O", 0.0768, 0.9194, 0.8306], ["O", 0.2391, 0.8815, 0.1899], ["O", 0.358, 0.3649, 0.6464], ["O", 0.1594, 0.1965, 0.6936], ["Zn", 0.2597, 0.0668, 0.6906], ["O", 0.0075, 0.1258, 0.8431], ["O", 0.7693, 0.983, 0.796], ["O", 0.3114, 0.4684, 0.264], ["Si", 0.1234, 0.7959, 0.8636], ["O", 0.4953, 0.7431, 0.265], ["O", 0.1147, 0.0342, 0.0141], ["Si", 0.8071, 0.4102, 0.2663], ["Si", 0.3704, 0.4099, 0.778], ["O", 0.1954, 0.9911, 0.3745], ["O", 0.4995, 0.1537, 0.7465], ["O", 0.9362, 0.3672, 0.2567], ["Zn", 0.2132, 0.582, 0.7138], ["O", 0.1024, 0.3499, 0.4595], ["O", 0.4082, 0.9136, 0.0128], ["O", 0.9563, 0.2759, 0.6856], ["O", 0.1288, 0.4907, 0.613], ["Zn", 0.7148, 0.7459, 0.0266]]}, "run_times": ["r²SCAN and HSE06 on the channel in our DFT code, 2 runs (3 to 12 atoms): 24 to 45 s each on 16 vCPUs (AMD EPYC, Intel Xeon).", "melt, quench and vibrations of the glass with PET-MAD, 6 runs (122 atoms): 2,697 to 2,878 s each on 4 vCPUs (AMD EPYC).", "r²SCAN relaxation of the glass in our DFT code, 6 runs (122 atoms): 126 to 571 s each on 16 vCPUs (AMD EPYC).", "levels of the glass in our DFT code, once with HSE06 and twice with dielectric-dependent PBE0, 6 runs (122 atoms): 327 to 567 s each on 16 vCPUs (AMD EPYC, Intel Xeon).", "melt and quench of the film with PET-MAD, 16 runs (155 atoms): 1,751 to 3,048 s each on 4 vCPUs (AMD EPYC).", "relaxation of the sheet on the film with PET-MAD and D3, 16 runs (191 atoms): 225 to 1,065 s each on 4 vCPUs (AMD EPYC).", "r²SCAN+rVV10 relaxation of the stack in our DFT code, 16 runs (191 atoms): 89 to 260 s each on 16 vCPUs (AMD EPYC, Intel Xeon)."]}